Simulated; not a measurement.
{"fragment": "SiN(CH3)2", "formula": "SiC2H6N", "face": "Mo₅Si₃(110)", "about": "Part of a network of reactions for the thermal atomic layer deposition of Mo5Si3 on itself. The slab was cut from the crystal at rev-vdW-DF2's lattice (a = 9.661, c = 4.905 Å), and is 6.8 Å thick, with its lowest 39% of atoms held and Si outermost. In rev-vdW-DF2 it had the lowest surface energy of 18 endings of 3 low-index faces that aren't polar, each in its smallest cell, at chemical potentials midway between those of the film's equilibria with its two neighbouring solids. In rev-vdW-DF2's tests of this slab with Cl, CO and an adatom, a finer k-mesh than the energies' moved an energy of adsorption by up to 0.01 eV (0.7%), a wider cell (where the site was the same) by 0.010 eV (0.5%), and more held layers by 0.11 eV (5.8%), where the percentages are of those energies' mean size.", "method": "Plane-wave PAW DFT. rev-vdW-DF2 made the structures and vibrations, from starts that learned potentials proposed, and r²SCAN+rVV10, optB88-vdW and RPBE are single points on those structures. optB88-vdW is close kin to rev-vdW-DF2, so their agreement shows little, and RPBE has no dispersion, so it binds large fragments too weakly. A star marks what is adsorbed. Each fragment is alone in its cell on a clean face, where a film that grows is crowded and rough. Energies are electronic, with no zero-point energy unless they say so. The slab is Mo30Si24, with its lowest 21 atoms held, in a cell of 1.01 nm² by 25 Å, with a dipole correction. Its k-mesh is 2×2 shifted for structures and 3×3 for energies, which are extrapolated from a Gaussian smearing of 0.2 eV. Each energy had a search for lower electronic states. rev-vdW-DF2's also tested for a magnet, and the other methods have spin only where it found one. Free molecules and solids were relaxed in rev-vdW-DF2 too, in cells and meshes of their own, and each method has one cutoff for them and the slab. Atoms count as bonded within 1.22 times the sum of their covalent radii plus 0.1 Å, and hollows of different stacking aren't told apart. Wavenumbers are with the slab held still, so by the reduced mass the stretch of a bond to one of its atoms is too low, by up to about half where that atom is much the lighter.", "search": "The learned potential PET-MAD relaxed 112 starts, which were made by docking it at random sites. It then tried 64 changes to the lowest. Another learned potential relaxed 144 more starts. DFT relaxed 1 of the proposed structures.", "known_errors": ["Against 9 binding energies of H, O and small molecules on Ru, Rh and Ir, derived from measurements, the mean absolute error was 0.33 eV (29% of the mean size) in rev-vdW-DF2, 0.49 (43%) in r²SCAN+rVV10, 0.33 (29%) in optB88-vdW and 0.29 (25%) in RPBE. In rev-vdW-DF2, all of them were too strong. RPBE's error is mostly that of NH₃ and two alkanes, which it binds too weakly or not at all. In rev-vdW-DF2, 7 differences between them of over 0.2 eV (0.61 on average) were 25% off, and 100% had the right sign. So rev-vdW-DF2 missed our pass mark (0.2 eV and 25%, with differences under 50% off and 85% right in sign). Trends between faces are barely tested. No measured case had a halogen, a precursor or a large ligand, or was on Mo or a compound.", "A random 75 early fragments were searched again, about three times as hard and from another seed. In rev-vdW-DF2 that found a state over 0.1 eV lower (3% of a mean formation energy) in 6 of them, by at most 0.8 eV. The larger ones among them had had about 50 to 65 starts on PET-MAD, where later ones have 112."], "first_starts_that_became_something_else_on_PET-MAD": {"N(CH3)2* + Si*": 3}, "formation_energy_eV": {"reaction": "2 CH4(g) + NH3(g) + SiH4(g) → SiN(CH3)2* + 4.5 H2(g)", "rev-vdW-DF2": 0.49, "r²SCAN+rVV10": 0.72, "optB88-vdW": 0.5, "RPBE": 1.59, "range": "1.10 eV, 133% of their mean size (0.23 eV without RPBE)", "signs": "agree"}, "in_rev-vdW-DF2": {"bonded": "Si to 2 Mo and 1 Si", "bonds_to_the_slab_Å": {"Si10–Mo(s)": [2.42, 2.42], "Si10–Si(s)": [2.78]}, "own_bonds_Å": {"C1–N5": 1.46, "N5–C6": 1.46, "N5–Si10": 1.71}, "bader_charge_e": 0.08, "bader_charges_e": {"C1": 0.34, "N5": -1.46, "C6": 0.34, "Si10": 0.79}, "work_function_eV": {"clean": 4.92, "with_it": 4.12}, "d_band_centre_of_the_bonded_atoms_when_clean_eV": -0.32, "largest_move_of_a_slab_atom_Å": 0.18, "wavenumbers_cm-1": "33 59 80 120 186 194 207 210 281 347 399 699 981 1044 1076 1123 1150 1271 1391 1415 1421 1432 1441 1464 2896 2900 2942 2949 3009 3010", "structure_Å": "C1 0.00 0.00 3.30; H2 -0.77 0.78 3.45; H3 0.38 -0.31 4.29; H4 0.83 0.43 2.72; N5 -0.57 -1.14 2.59; C6 -1.66 -1.79 3.30; H7 -1.32 -2.15 4.29; H8 -2.50 -1.09 3.45; H9 -2.03 -2.65 2.72; Si10 -0.08 -1.59 1.02; Si(s) -1.54 -0.23 -0.93; Mo(s) 1.25 -0.87 -0.86; Mo(s) -0.70 -2.98 -0.86"}, "run_times": ["a search for a fragment's poses with the learned potential PET-MAD (64 atoms): 366 s on 16 vCPUs (AMD EPYC).", "relaxations with a learned potential, and not DFT (64 atoms): 20 s on one shared H100.", "rev-vdW-DF2 relaxation of a slab, 2 runs (54 to 64 atoms): 20 to 301 s each on 16 vCPUs (AMD EPYC, Intel Xeon).", "rev-vdW-DF2 single point on a slab, with a search for lower electronic states, 3 runs (54 to 64 atoms): 17 to 370 s each on 16 vCPUs (AMD EPYC, Intel Xeon).", "r²SCAN+rVV10 single point on a slab, with a search for lower electronic states, 2 runs (54 to 64 atoms): 51 to 104 s each on 16 vCPUs (AMD EPYC).", "optB88-vdW single point on a slab, with a search for lower electronic states, 2 runs (54 to 64 atoms): 41 to 64 s each on 16 vCPUs (Intel Xeon).", "RPBE single point on a slab, with a search for lower electronic states, 2 runs (54 to 64 atoms): 41 s each on 16 vCPUs (Intel Xeon).", "rev-vdW-DF2 force constants of an adsorbate by finite differences in the DFT code, 2 runs (64 atoms): 626 to 746 s each on 16 vCPUs (Intel Xeon)."]}